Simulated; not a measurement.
{"film": "amorphous In–Ga–Zn oxide (In:Ga:Zn = 1:3:2)", "defect": "one H in an oxygen vacancy", "method": "Plane-wave PAW DFT in VASP 6.6.1, with the potentials In_d, Ga_d_GW, Zn, O and H, at 450 eV, in a periodic amorphous cell of about 72 metal atoms, made self-consistent at the one k-point (¼, ¼, ¼). Each run begins with a rough one in PBEsol, which in a charged cell gives a BRMIX warning, as it starts from neutral atoms. Every run is a single point at a structure that r²SCAN relaxed in our DFT code, in a cell that a learned potential had quenched. A defect's structure is a minimum from a search about one site. It needn't be the lowest there, nor its charge the stable one. The cell has one defect for about 100 O, and a uniform background cancels any charge. Its O are matched to the perfect film's by the least movement, which also names any vacant site, and a distance from the defect is from the nearest of that site and its H. r²SCAN and LAK are meta-GGAs, and HSE06 is a screened hybrid. A hyperfine coupling, as ESR or ENDOR sees it, is between the cell's one unpaired electron and a nucleus, with the atoms at rest, scalar relativity and no spin–orbit coupling. It has an isotropic (Fermi contact) part and a dipolar one, and its principal values include both. The core's polarisation is included for O, and left out for the metals. The nuclear g-factors are 5.586 for ¹H, −0.758 for ¹⁷O, 1.231 for ¹¹⁵In, 1.344 for ⁶⁹Ga and 0.350 for ⁶⁷Zn, from PySCF's table. An atom's spin is that within its own sphere, so the atoms' spins add up to less than one, and H's small sphere holds only about 37% of a neutral H atom's. The spread is the share of the atoms over which the spin lies, by the participation ratio of their spins' sizes. The pattern's standard deviation is that in field of all the ESR lines together, resolved splittings included, from the couplings of all the cell's In, Ga and H, taken as those isotopes, over all directions, at a g of 2 and in a much greater field. It isn't one line's width, and where one nucleus gives most of it, ESR may see separate lines. In, Ga and Zn count as bonded to O within 2.65, 2.35 and 2.5 Å, and to H within 2.45, 2.2 and 2.25, and H to O within 1.3.", "film's_making": "The film is modelled by 8 cubic, periodic and stoichiometric cells of 168 atoms, with no surface and no hydrogen of their own. A learned potential cooled each from a melt, at 10 K/ps from 1,900 to 700 K, at no pressure. r²SCAN relaxed the cells to zero pressure, though a cube keeps a shear stress of about 1 GPa, and aged them: it put a vacancy (neutral, and +2) or a proton at each O, or a hydride beside each metal atom, relaxed, undid that and relaxed again, and kept any form that was over 0.04 eV lower with no O–O or metal–metal bond. A wider search can still find lower ones. A sputtered or ALD film isn't made so, and its structure may differ.", "known_errors": "Such a form is almost never the stable one, and many sites have none. Of about 2,100, 99% lay over the mean of the two neighbouring charges in HSE06, and a neutral H atom by 1.7 to 3.2 eV. In eight small radicals in r²SCAN, each element's largest principal values were on average within 3% of those of PySCF with all electrons. In another, whose spin lies in a p orbital of O, r²SCAN's isotropic part there was 50% too large, and HSE06's 4%. At a Zn with spin in its d shell, the core's term that is left out can exceed the isotropic coupling. In six defects' cells in r²SCAN, four k-points moved the largest isotropic coupling by at most 3%, though in three the gap closed, so a larger cell, which wasn't tried, might not hold the electron so. LAK's and HSE06's values are at r²SCAN's structure, and would differ at their own. No second code has repeated a film.", "lab_check": "Against the largest principal values at ten nuclei, of interstitial Zn in ZnSe, H in CaF₂, muonium in MgO and the radicals ZnH, GaO and InO, HSE06's median miss was 5%, with eight within 30%, which passes our bars of 15% and three quarters. r²SCAN's was 5%, and LAK's 6%. But the only Ga and In among them, in GaO and InO, were 46 and 68% too small in HSE06, 30 and 44% in r²SCAN, and 10 and 12% in LAK. We found no measured coupling of a vacancy, or in a film.", "series": "Hyperfine couplings: single H atoms in oxygen vacancies in amorphous In–Ga–Zn oxide (In:Ga:Zn = 1:3:2)", "cell": {"name": "cell 3, site 156", "atoms_with_no_defect": "In12 Ga36 Zn24 O96", "side_Å": 12.78, "film's_density_g/cm³": 5.48}, "charge": "0", "hydrogen_is": "H on metal", "metals_about_the_vacant_site_in_the_perfect_film": "Ga3", "atoms_within_4_Å_of_the_defect_or_described_below,_by_their_numbers_in_this_cell,_xyz_in_Å": "the vacant site: 0.11 0.39 -0.80; H 167: 0.00 0.00 0.00; Ga 13: -1.49 -0.03 0.42; Ga 32: 0.01 0.08 -2.46; Ga 24: 1.35 1.92 -0.97; O 121: 2.19 1.25 0.56; O 120: -0.01 -1.71 -2.47; O 117: -0.10 3.08 -0.62; O 73: -1.58 0.81 -2.99; O 149: -2.53 -0.89 -0.91; O 157: -2.22 1.62 0.77; O 78: 2.30 -1.86 -0.14; O 109: -2.22 -1.18 1.66; O 140: 0.51 -1.82 2.37; O 148: 1.27 0.75 -3.65; Ga 19: 3.14 -0.37 0.62; Zn 53: -1.00 -3.02 -1.54; Ga 39: 1.65 -2.85 1.33; Ga 42: -1.42 3.28 0.63; Ga 16: -3.16 0.06 -2.35; O 160: 1.92 3.37 -2.03; O 81: 3.61 1.00 -1.89; Ga 38: 1.39 -0.65 3.48; Zn 59: -1.33 -1.69 3.25; Ga 43: 3.02 0.20 -3.43; O 135: 3.01 -0.93 2.37; Zn 64: 2.80 1.97 2.23", "electrons": "one more than O²⁻, OH⁻, H⁻ and H₂ need", "spin's_spread": {"r²SCAN": 0.043, "LAK": 0.042, "HSE06": 0.04}, "atom_with_the_most_spin_in_its_sphere": {"r²SCAN": "Ga 24", "LAK": "Ga 24", "HSE06": "Ga 24"}, "nuclei,_which_are_any_H_and_the_atoms_with_the_most_spin_or_contact_density": [{"nucleus": "¹H of atom 167", "neighbours_(and_how_many_O_each_metal_has)": "Ga at 1.55 Å (3 O); nearest O at 2.58 and 2.84 Å", "spin_in_s,_p_and_d": {"r²SCAN": "0.017 0.002 0.000", "LAK": "0.014 0.002 0.000", "HSE06": "0.015 0.002 0.000"}, "isotropic_coupling_MHz": {"r²SCAN": 66.0, "LAK": 57.3, "HSE06": 59.8}, "principal_values_MHz": {"r²SCAN": [59.3, 59.6, 79.0], "LAK": [50.5, 50.9, 70.6], "HSE06": [52.5, 53.0, 73.7]}}, {"nucleus": "⁶⁹Ga of atom 24", "neighbours": "O at 1.87, 1.89 and 1.89 Å; nearest metal Ga at 2.72 Å", "from_the_defect_Å": 1.98, "in_the_perfect_film": "O at 1.86, 1.88, 1.88 and 1.90 Å; nearest metal Ga at 2.91 Å", "moved_from_there_Å": 0.21, "spin_in_s,_p_and_d": {"r²SCAN": "0.091 0.096 0.012", "LAK": "0.092 0.098 0.012", "HSE06": "0.093 0.100 0.014"}, "isotropic_coupling_MHz": {"r²SCAN": 1749, "LAK": 1775, "HSE06": 1767}, "principal_values_MHz": {"r²SCAN": [1684, 1689, 1874], "LAK": [1705, 1710, 1910], "HSE06": [1699, 1704, 1897]}}, {"nucleus": "⁶⁹Ga of atom 32", "neighbours": "O at 1.79, 1.82 and 1.86 Å; nearest metal Ga at 2.72 Å", "from_the_defect_Å": 1.69, "in_the_perfect_film": "O at 1.78, 1.82, 1.86 and 1.88 Å; nearest metal Ga at 3.07 Å", "moved_from_there_Å": 0.3, "spin_in_s,_p_and_d": {"r²SCAN": "0.041 0.065 0.015", "LAK": "0.041 0.065 0.014", "HSE06": "0.043 0.069 0.016"}, "isotropic_coupling_MHz": {"r²SCAN": 772, "LAK": 768, "HSE06": 792}, "principal_values_MHz": {"r²SCAN": [722, 725, 869], "LAK": [714, 717, 872], "HSE06": [740, 743, 893]}}, {"nucleus": "¹⁷O of atom 148", "neighbours_(and_how_many_O_each_metal_has)": "Ga at 1.85 Å (4 O), Ga at 1.86 Å (3 O), In at 2.15 Å (5 O)", "from_the_defect_Å": 3.1, "in_the_perfect_film": "Ga at 1.85 Å (4 O), Ga at 1.86 Å (4 O), In at 2.15 Å (5 O)", "moved_from_there_Å": 0.3, "spin_in_s,_p_and_d": {"r²SCAN": "0.007 0.110 0.000", "LAK": "0.008 0.112 0.000", "HSE06": "0.008 0.106 0.000"}, "isotropic_coupling_MHz": {"r²SCAN": -64, "LAK": -68, "HSE06": -62}, "principal_values_MHz": {"r²SCAN": [-41, -42, -108], "LAK": [-47, -47, -110], "HSE06": [-40, -40, -105]}}, {"nucleus": "⁶⁹Ga of atom 13", "neighbours": "O at 1.84, 1.84 and 1.90 Å; H at 1.55 Å; nearest metal Ga at 2.81 Å", "from_the_defect_Å": 1.55, "in_the_perfect_film": "O at 1.83, 1.84, 1.86 and 1.88 Å; nearest metal Ga at 2.83 Å", "moved_from_there_Å": 0.27, "spin_in_s,_p_and_d": {"r²SCAN": "0.018 0.024 0.003", "LAK": "0.019 0.025 0.002", "HSE06": "0.018 0.024 0.003"}, "isotropic_coupling_MHz": {"r²SCAN": 349, "LAK": 361, "HSE06": 344}, "principal_values_MHz": {"r²SCAN": [333, 334, 382], "LAK": [345, 346, 394], "HSE06": [328, 329, 376]}}, {"nucleus": "¹⁷O of atom 117", "neighbours_(and_how_many_O_each_metal_has)": "Ga at 1.83 Å (4 O), Ga at 1.89 Å (3 O), Ga at 1.91 Å (5 O)", "from_the_defect_Å": 2.71, "in_the_perfect_film": "Ga at 1.81 Å (4 O), Ga at 1.88 Å (4 O), Ga at 1.88 Å (5 O)", "moved_from_there_Å": 0.1, "spin_in_s,_p_and_d": {"r²SCAN": "0.004 0.035 0.000", "LAK": "0.005 0.037 0.000", "HSE06": "0.005 0.033 0.000"}, "isotropic_coupling_MHz": {"r²SCAN": -39.6, "LAK": -41.2, "HSE06": -38.5}, "principal_values_MHz": {"r²SCAN": [-32.1, -32.4, -54.2], "LAK": [-33.7, -34.0, -55.8], "HSE06": [-31.3, -31.5, -52.7]}}, {"nucleus": "⁶⁷Zn of atom 64", "neighbours": "O at 1.92, 1.95, 1.98 and 1.99 Å; nearest metal Ga at 2.86 Å", "from_the_defect_Å": 4.09, "in_the_perfect_film": "O at 1.90, 1.94, 1.98 and 2.00 Å; nearest metal Ga at 2.87 Å", "moved_from_there_Å": 0.1, "spin_in_s,_p_and_d": {"r²SCAN": "0.003 0.003 0.001", "LAK": "0.003 0.003 0.001", "HSE06": "0.003 0.003 0.001"}, "isotropic_coupling_MHz": {"r²SCAN": 14.9, "LAK": 13.7, "HSE06": 13.0}, "principal_values_MHz": {"r²SCAN": [14.1, 14.4, 16.2], "LAK": [12.9, 13.1, 15.0], "HSE06": [12.3, 12.5, 14.2]}}], "ESR_pattern's_standard_deviation_mT": {"whole": {"r²SCAN": 77.8, "LAK": 78.8, "HSE06": 78.7}, "without_the_nucleus_that_adds_most": {"r²SCAN": 34.1, "LAK": 34.1, "HSE06": 34.7}}, "run_times": ["r²SCAN single point with spin, and hyperfine couplings, in VASP (168 atoms): 2,563 s on 16 vCPUs (AMD EPYC).", "LAK single point with spin, and hyperfine couplings, in VASP (168 atoms): 1,553 s on 16 vCPUs (AMD EPYC).", "HSE06 single point with spin, and hyperfine couplings, in VASP (168 atoms): 5,126 s on 32 vCPUs (AMD EPYC)."]}